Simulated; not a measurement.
{"formula": "LiNbO2", "space_group": "P6_3/mmc", "property": "surface energy and band edges", "of": {"face": "(0 0 0 1)", "termination": "half a plane of Li, with O at 1.29 Å beneath it as cut"}, "method": {"name": "r²SCAN on a slab, with HSE06 for the band edges that are marked so", "program": "dft", "known_error": "In our tests on ten faces, ionisation energies were on average 0.4 eV off in HSE06 and 0.8 in r²SCAN, and up to 1.1 and 1.7 too low (MgO), and seven faces' affinities 0.3 and 0.4 eV off on average, and up to 0.9 and 1.2; the surface energy is untested."}, "notes": ["The cut leaves half of one plane on each side, and a face that ends in a whole plane can have very different values.", "The cut breaks 41.1 Li–O (2.11 Å) bonds per nm², for the two new faces together.", "The slab is bare and stoichiometric. A learned potential (PET-OMat) chose its cut and starting positions, from which r²SCAN relaxed it, with its middle held. A reconstruction may have been missed.", "The remaining notes are on the crystal's structure and ground state.", "The gap in r²SCAN is typically 20 to 30% too narrow, by our tests."], "caution": "Some of these results are doubtful; see the notes after them.", "structure": {"cell": {"a": 2.903, "c": 10.436}, "sites": [["Li", "2a", 0, 0, 0], ["Nb", "2c", "1/3", "2/3", 0.25], ["O", "4f", "1/3", "2/3", 0.6232]], "relaxed_in": "r²SCAN", "starting_structure": "a measured one from the Crystallography Open Database", "slab": {"atoms": 48, "thickness_A": 31.3, "surface_cell": {"a": 2.9, "b": 5.03, "gamma": 90.0}}}, "values": {"surface_energy_J_per_m2": 1.14, "ionisation_energy_eV": 1.24, "electron_affinity_eV": -0.61, "ionisation_energy_hse06_eV": 1.43, "electron_affinity_hse06_eV": -0.98, "tensile_surface_stress_averaged_over_directions_N_per_m": -1.1, "outer_atoms_move_out_from_slab_middle_A": {"Li": -0.39}}, "ground_state": {"method": "r²SCAN", "program": "dft", "energy_above_hull_meV_per_atom": 0, "magnetic_order": "none"}, "notes_on_the_results": {"notes": ["The ionisation energy lies outside the usual range, so it may be wrong.", "The slab's lowest empty level lies 1.3 eV below the crystal's conduction band. It isn't counted as a state of the face, since it is bound by under 0.7 eV, if at all, and so probably spreads into the vacuum."]}, "run_times": {"this_property": ["The learned potential PET-OMat, first guess at the structure, which DFT may not use (8 atoms): 10 s on 4 vCPUs (AMD EPYC).", "The learned potential PET-OMat, screening and relaxations of candidate slabs, 3 runs (at most 128 atoms): from 46 s (1 face) to 3.2 min (14 faces) on 16 vCPUs (Intel Xeon), summing to 5.1 min.", "r²SCAN relaxation in a fixed cell, 9 runs (cell with vacuum): from 31 s (48 atoms, 40 k-points, 2 steps) to 22 min (64 atoms, 52 k-points, 6 steps) on 16 vCPUs, summing to 56 min.", "r²SCAN single point, 11 runs (cell with vacuum): from 22 s (32 atoms, 60 k-points) to 11 min (64 atoms, 95 k-points) on 16 vCPUs, summing to 29 min.", "r²SCAN single point, 8 runs: from 6 s (8 atoms, 140 k-points) to 97 s (40 atoms, 14 k-points, cell with vacuum) on 4 vCPUs, summing to 5.8 min.", "r²SCAN single point with band energies, 3 runs (cell with vacuum): from 2.1 min (56 atoms, 30 k-points, bands at 27 k-points) to 7.4 min (128 atoms, 15 k-points, bands at 22 k-points) on 16 vCPUs, summing to 12 min.", "r²SCAN single point with band energies, 2 runs (8 atoms, bands at 1 k-point): 3 s (98 k-points) and 4 s (192 k-points) on 4 vCPUs (AMD EPYC).", "HSE06 single point with band energies (8 atoms, 192 k-points, bands at 2 k-points): 14 s on 16 vCPUs (AMD EPYC).", "HSE06 single point, 4 runs (cell with vacuum): from 4.0 min (32 atoms, 24 k-points) to 66 min (80 atoms, 6 k-points) on 16 vCPUs, summing to 88 min.", "Together these used 51 vCPU-hours.", "These runs were for 4 cuts of its faces together."]}}